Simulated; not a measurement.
{"formula": "Cu3AsS4", "space_group": "I-42m", "property": "point defect", "of": {"defect": "Cu vacancy", "site": ["Cu", "2a", 0, 0, 0]}, "method": {"name": "HSE06 supercell at one k-point, with the atoms held where r²SCAN left them after a search in PBEsol, and corrected for its size", "program": "VASP 6.6.1, with our DFT code for the band gap and the permittivities, and pydefect 0.10.1 for the correction", "known_error": "This sort of defect wasn't checked systematically, but donors' levels deeper than 0.1 eV were 0.3 eV from measured ones on average, and anion vacancies' 0.5 eV; those tests had no host whose gap r²SCAN closes."}, "notes": ["A shallow level's depth isn't the hybrid's own, since the model takes its mass and permittivity from the study in r²SCAN.", "The remaining notes are on the crystal's structure and ground state.", "r²SCAN puts Cu's and Ag's filled d levels too high, so such a compound's gap is typically 0.6 to 1.1 eV too narrow, and can close."], "caution": "Some of these results are doubtful; see the notes after them.", "structure": {"cell": {"a": 5.259, "c": 10.481}, "sites": [["Cu", "2a", 0, 0, 0], ["Cu", "4d", 0, 0.5, 0.25], ["As", "2b", 0, 0, 0.5], ["S", "8i", 0.2531, 0.2531, 0.1258]], "relaxed_in": "r²SCAN", "starting_structure": "a calculated one from the Materials Cloud three-dimensional crystals database, as copied in the data set Massive Atomic Diversity"}, "values": {"host_band_gap_eV": 0.73, "stable_charges": [0, -1], "transition_levels": [{"charges": "0/-1", "above_valence_band_eV": 0.03, "below_conduction_band_eV": 0.7, "kind": "shallow acceptor"}]}, "ground_state": {"method": "r²SCAN", "program": "our DFT code", "energy_above_hull_meV_per_atom": 22, "magnetic_order": "none"}, "notes_on_the_results": {"notes": ["Charges from +1 to −1 were calculated, in a supercell of 48 atoms whose images lie 9.8 Å apart. There, at one mean-value k-point, away from Γ, VASP relaxed seven defect structures with PBEsol, and then, with r²SCAN, the best at each charge that the defect held. A relaxation stops, often at its first step in the second functional, once it is predicted to gain under 4 meV more in the first or 8 meV in the second, and that gain is counted. One that runs out of steps may have up to 50 meV left. The size correction (after Kumagai and Oba) uses a static permittivity of 15.9 to 16.4 by axis, from our DFT code's perturbation theory with r²SCAN. That functional gives this crystal next to no gap, so the permittivity is a rough one, from a coarse k-mesh that avoids the points of high symmetry. Of two sites it is on the one that is lowest at a charge of −1, by 0.07 eV in PBEsol. Its other charges were started only there, and on another site its levels may differ.", "VASP then ran HSE06 on two of the defect's structures and on the perfect cell, with the atoms held. Those are the states that were stable in r²SCAN or might become so, and the hybrid hasn't tested any other charge. The valence-band top is the perfect cell's highest level, moved by r²SCAN's step from its k-point to the true top, and the gap of 0.7 eV is HSE06's by our DFT code.", "As the Fermi level rises through the gap, the defect's charge goes from 0 to −1. (0/−1) is shallow: no deeper state of its hole was found, and a hydrogen-like model with a calculated band mass of 0.5 free-electron masses binds it by roughly 0.026 eV. No positive state was found to be stable in the gap.", "Counting from the valence-band top, the study from r²SCAN's energies, in the same gap, has (0/−1) shallow, about 0.026 eV from the valence-band top by a hydrogen-like model.", "At a charge of −1, its 4 nearest S (at first 2.30 Å away) move by under 0.05 Å on average.", "In HSE06 some of the charge is in a band at a charge of 0, so that state is left out.", "These further numbers aren't settled. A state at a charge of 0 isn't counted, since some of the charge is in a band. If it is counted, then by HSE06's own states, at 0 and −1, (0/−1) lies 0.14 eV above the valence-band top. The energy of so spread a hole depends on the cell. At its one k-point, the perfect crystal's highest filled level lies 0.13 eV below the valence-band top, and the hole gains up to 0.15 eV by exchange with itself.", "With so narrow a gap in r²SCAN the bands are far from parabolic, so the band mass is rough, and so is a shallow level's depth.", "In r²SCAN the crystal's bands meet or nearly do, so its step to the valence-band top is rough."]}, "run_times": {"this_property": ["Our DFT code, r²SCAN single point, 2 runs (8 atoms): 7 s (75 k-points) and 11 s (245 k-points) on 4 vCPUs (AMD EPYC).", "Our DFT code, r²SCAN single point with band energies, 3 runs (8 atoms, 147 k-points): from 12 s (bands at 4 k-points) to 22 s (bands at 90 k-points) on 4 vCPUs (AMD EPYC), summing to 47 s.", "Our DFT code, r²SCAN single point with band energies (8 atoms, 147 k-points, bands at 463 k-points): 17 s on 16 vCPUs (AMD EPYC).", "Our DFT code, HSE06 single point with band energies, 2 runs (8 atoms, 5×5×5 k-mesh): 54 s (bands at 3 k-points) and 58 s (bands at 4 k-points) on 16 vCPUs (AMD EPYC).", "Our DFT code, HSE06 single point (8 atoms, 5×5×5 k-mesh): 28 s on 16 vCPUs (AMD EPYC).", "Our DFT code, r²SCAN DFPT permittivity and Born charges with their ground state (8 atoms, 75 k-points): 3.4 min on 4 vCPUs (AMD EPYC).", "Our DFT code, r²SCAN DFPT Γ-point phonons with their ground state (8 atoms, 75 k-points): 24 min on 4 vCPUs (AMD EPYC).", "pydefect, finite-size charge corrections, 7 runs: 2 to 3 s each on 4 vCPUs (AMD EPYC), summing to 15 s.", "Its runs, timed or not, include those on the perfect crystal, and the semilocal search for the defect's structures."]}}